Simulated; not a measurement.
{"formula": "InAs", "space_group": "F-43m", "property": "the elastic constants, and the bulk, shear and Young's moduli", "method": {"name": "small strains, starting from the crystal as relaxed in rVV10", "program": "VASP 6.6.1", "run_in": "rVV10", "as_run": ["VASP strained the relaxed crystal, in rVV10."], "in_general": "The cell is strained slightly along each independent direction, its atoms are relaxed, and the elastic constants are read from the stresses, in the ground state's own method and magnetic order. The moduli are Hill's means for a dense polycrystal at 0 K. They say how a perfect crystal gives at first, and nothing of when it yields or breaks. Our DFT code, VASP or ABINIT gives the forces and stresses, and our own scripts fit the constants to them. Outside our DFT code they also relax the atoms, and they correct VASP's stress for its cutoff."}, "notes": ["VASP strained the relaxed crystal, in rVV10."], "structure": {"cell": {"a": 6.217}, "sites": [["In", "4a", 0, 0, 0], ["As", "4c", 0.25, 0.25, 0.25]], "relaxed_in": "rVV10", "starting_structure": "a measured one from the Crystallography Open Database"}, "values": {"bulk_modulus_in_GPa": 48, "shear_modulus_in_GPa": 23, "Young's_modulus_in_GPa": 60}, "notes_on_the_results": {"notes": ["Elastic constants in GPa (atoms relaxed under strains of about 2%): C₁₁ = 67.6, C₁₂ = 37.7, C₄₄ = 31.4.", "A polycrystal, by Hill's mean: bulk modulus 47.7 GPa, shear modulus 23.3 GPa, Young's modulus 60.1 GPa, Poisson's ratio 0.29."]}, "run_times": {"this_calculation": ["The learned potential PET-OMat, finite-difference Hessian to precondition DFT's relaxation, 2 runs (2 atoms): 8 to 9 s each on 4 vCPUs (AMD EPYC).", "VASP, rVV10 relaxation in a fixed cell for the elastic constants, 2 runs (2 atoms, 19×19×19 k-mesh, 3 steps): 6.0 to 6.2 min each on 16 vCPUs (AMD EPYC).", "Together these used 3.3 vCPU-hours."]}}